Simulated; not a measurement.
{"formula": "AuTe2S", "space_group": "P-1", "property": "orbital make-up of the electronic states", "method": {"name": "r²SCAN+rVV10, with Löwdin's projections of the states", "program": "our DFT code", "known_error": "In our tests on 61 crystals, our DFT code and VASP agreed within 0.05 eV on a centre and 1 point on a share nine times in ten, but another choice of orbitals often changes a share by 10 to 60% of itself, and typically moves a centre by 0.1 eV, or by 0.3 for an early metal's d and 0.7 for a metal's p."}, "notes": ["Our DFT code projects the states on free atoms' orbitals, made orthogonal by Löwdin's method, and our own script averages over energy, so counts and shares are approximate.", "A shell's centre is the mean energy of the middle 80% of its filled states, over all its element's atoms, and its marks are the means around their 10% and 90% points. Its count includes its share of the bonds, so a formally empty shell has one too.", "Energies are from the Fermi level, and states are counted down to −12 eV, or −17 for Te 5s, Te 5p and S 3p. A shell may have gaps between its marks, so its centre is a mean and needn't be a level. Weight in a distant band can pull a mark far out, and the centre too.", "Densities of states are of both spins, and are converged to about 5%, except beside narrow peaks and in dips. Those at the Fermi level are averaged over about 0.1 eV, so beside a steep edge they take in its tail.", "The rest of the states lies in shells that aren't named, such as most elements' outer s, or in no orbital, as between the atoms. Most metals' empty p shells aren't projected on, so their neighbours' counts and shares take in part of that weight.", "These states are calculated without spin–orbit coupling, which would split Au 5d and Te 5p."], "values": {"filled_shells": {"Au 5d": {"electrons_per_atom": 9.6, "centre_eV": -4.52, "lower_mark_eV": -5.8, "upper_mark_eV": -2.9}, "Te 5s": {"electrons_per_atom": 1.9, "centre_eV": -11.42, "lower_mark_eV": -14.0, "upper_mark_eV": -5.6}, "Te 5p": {"electrons_per_atom": 4.0, "centre_eV": -3.43, "lower_mark_eV": -6.9, "upper_mark_eV": -0.7}, "S 3p": {"electrons_per_atom": 4.5, "centre_eV": -3.02, "lower_mark_eV": -6.7, "upper_mark_eV": -0.8}}, "states_at_the_fermi_level_per_eV_per_atom": 0.32, "mean_states_per_eV_per_atom_in_ranges_from_the_fermi_level": {"−1.5 to 0 eV": 0.61, "−0.3 to 0 eV": 0.4, "0 to 0.3 eV": 0.31, "0 to 1.5 eV": 0.22}, "shares_at_the_fermi_level_percent": {"Te 5p": 55, "S 3p": 23, "Au 5d": 9, "Te 5s": 5, "the rest": 7}, "states_at_the_fermi_level_per_eV_per_atom_of_its_element": {"Au 5d": 0.12, "Te 5s": 0.031, "Te 5p": 0.35, "S 3p": 0.3}}, "structure": {"cell": {"a": 4.105, "b": 6.654, "c": 8.613, "alpha": 106.85, "beta": 95.83, "gamma": 105.03}, "sites": [["Au", "2i", 0.1124, 0.2566, 0.0733], ["Te", "2i", 0.2982, 0.6941, 0.7063], ["Te", "2i", 0.516, 0.2215, 0.85], ["S", "2i", 0.1836, 0.2847, 0.6143]], "relaxed_in": "r²SCAN+rVV10", "starting_structure": "a calculated one from the Alexandria database"}, "ground_state": {"method": "r²SCAN+rVV10", "program": "our DFT code", "energy_above_hull_meV_per_atom": 121, "magnetic_order": "none"}, "notes_on_the_results": {"notes": ["Within 1.5 eV of the Fermi level the density of states, per eV and atom and averaged over about 0.1 eV, is highest (0.82) at −1.30 eV. Within 1.5 eV of the Fermi level it is lowest (0.069) at +1.00 eV."]}, "run_times": {"this_property": ["Our DFT code, r²SCAN+rVV10 single point with density of states (8 atoms, 270 k-points, 1,496-point k-mesh for the density of states): 59 s on 16 vCPUs (AMD EPYC)."]}}